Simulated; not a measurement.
{"property": "migration barrier of a dopant or an impurity", "host": "NiSi2", "host_structure": "fluorite-type", "guest": "Pd", "defect": "Pd on a site of Ni, paired with a vacancy of Ni", "definition": "The highest point of the lowest path that was found on which the guest can travel without end in at least one direction, counted from the defect's lowest form (a form is a relaxed local minimum). As for diffusion in equilibrium, the path needn't pass through that form, though a guest that starts there has to get out of it first. Only paths on which the vacancy stays within 5.3 Å of the guest's site count, so the path has any way that the vacancy needs round the guest as well as their exchange. At most one host atom may be on a site of another element, and it has to stay near the guest. It leaves out the energy to form the vacancy.", "method": "Plane-wave PAW DFT in our DFT code, on the host's r²SCAN lattice, with the supercell fixed and all atoms free. Forms were relaxed from many starts and joined by climbing-image elastic bands, in r²SCAN at 420 eV, in 96 sites with 2×2×2 k-points. In all it took 42 relaxations and 52 bands in r²SCAN. r²SCAN's barrier is from single points on the deciding structures, at 520 eV with 4×4×4 k-points. It has no spin polarisation. There is no zero-point, thermal, spin–orbit or added dispersion term.", "known_errors": "r²SCAN missed 10 measured activation energies of solutes in Cu and Al by 0.23 eV on average (at worst 0.56 too low). No other host was checked. The search can miss a lower form or path. A second one, with other random starts and twice the effort, moved 3 of 97 barriers by over 0.1 eV. VASP, on the same structures, came within 0.02 eV of 18 r²SCAN barriers of closed-shell defects in hosts with a gap, on average, and 0.11 at worst.", "doubts": ["Some of these results are doubtful; see the notes after them."], "migration_barrier_eV": {"r2SCAN": 3.23}, "r2SCAN_barrier_is_for_travel": "in all three dimensions", "highest_hop_in_which_the_guest_moves": {"top_over_the_lowest_form_eV": {"r2SCAN": 3.21}, "top_over_its_own_lower_end_in_r2SCAN_as_relaxed_eV": 3.06}, "directions": {"about": "These are r²SCAN's as relaxed, and those by extent count from form A. Directions and planes are in the conventional cell, and stand for their equivalents, which together may span more dimensions than one path does. All but the lowest had a lighter search, and so are upper bounds.", "r2SCAN_barriers_by_extent_of_travel_eV": {"in all three dimensions": 3.21}}, "path": {"about": "Structures and energies here are r²SCAN's as relaxed, before the final single points, and energies count from form A. A letter stands for all of a form's copies by symmetry, and a hop may be taken either way. Up to five of the lowest forms are listed, with those on the path. Other atoms than those named may lie well off their sites.", "forms": {"A": {"r2SCAN_energy_eV": 0.0, "is": "Pd on a site of Ni, with a site of Ni empty 3.8 Å from its own. Nearest to the guest are 8 Si at 2.44 to 2.46 Å."}, "B": {"r2SCAN_energy_eV": 0.13, "is": "Pd on a site of Ni, with a site of Si empty 2.3 Å from its own, and a host atom on another element's site. Nearest to the guest are 7 Si at 2.40 to 2.43 Å."}, "C": {"r2SCAN_energy_eV": 0.19, "is": "Pd on a site of Si, with a site of Ni empty 2.3 Å from its own, and a host atom on another element's site. Nearest to the guest are 4 Si at 2.41 to 2.50 Å, 2 Ni at 2.60 Å and 3 Si at 2.76 to 2.79 Å."}, "D": {"r2SCAN_energy_eV": 0.32, "is": "Pd on a site of Ni, with a site of Si empty 4.5 Å from its own, and a host atom on another element's site. Nearest to the guest are 8 Si at 2.43 to 2.47 Å."}, "E": {"r2SCAN_energy_eV": 2.66, "is": "Pd on a site of Si, with a site of Ni empty 2.3 Å from its own, and a host atom on another element's site. Nearest to the guest are 7 Si at 2.49 to 2.77 Å and 2 Ni at 2.54 to 2.58 Å."}, "F": {"r2SCAN_energy_eV": 2.7, "is": "Pd on a site of Ni, with a site of Ni empty 3.8 Å from its own. Nearest to the guest are 8 Si at 2.44 to 2.51 Å and 1 Ni at 2.65 Å."}, "G": {"r2SCAN_energy_eV": 2.91, "is": "Pd between the sites, which leaves two sites empty, 3.8 Å apart. Nearest to the guest are 4 Si at 2.33 Å, 3 Ni at 2.67 to 2.69 Å and 4 Si at 2.73 to 2.77 Å."}}, "hops": [{"hop": 1, "between": ["A", "F"], "largest_moves": "Ni by 2.7 Å", "r2SCAN_energies_along_it_eV": [0.0, 0.2, 1.35, 2.6, 3.21, 2.9, 2.71, 2.7], "is_the_highest": true}, {"hop": 2, "between": ["A", "G"], "largest_moves": "Pd by 2.7 Å", "r2SCAN_energies_along_it_eV": [0.0, 0.49, 2.15, 3.06, 2.93, 2.92, 2.94, 2.95, 2.91]}, {"hop": 3, "between": ["G", "A"], "largest_moves": "Pd by 2.1 Å", "r2SCAN_energies_along_it_eV": [2.91, 2.94, 3.06, 2.55, 1.33, 0.21, 0.0]}], "a_sequence_of_hops_that_repeats": [1, 1, 2, 3], "at_the_highest_saddle": "Nearest to the guest are 8 Si at 2.44 to 2.51 Å and 1 Ni at 2.75 Å."}, "r2SCAN_as_relaxed_by_sites_in_the_supercell_eV": {"96": 3.21}, "structures": {"about": "The cells are the host's r²SCAN ones. The atoms are those within 4.5 Å of the guest, in Å from it, as r²SCAN relaxed them. The saddle needn't lie beside the lowest form.", "space_group": "Fm-3m (225)", "conventional_cell_ang": [[5.386, 0.0, 0.0], [0.0, 5.386, 0.0], [0.0, 0.0, 5.386]], "supercell_ang": [[0.0, 0.0, 10.772], [10.772, 0.0, 0.0], [0.0, 10.772, 0.0]], "lowest_form": ["Pd 0.00 0.00 0.00", "Si 1.37 -1.46 -1.40", "Si -1.46 1.37 -1.41", "Si -1.46 1.37 1.41", "Si 1.37 -1.46 1.41", "Si 1.45 1.46 -1.35", "Si 1.45 1.45 1.35", "Si -1.43 -1.43 -1.40", "Si -1.43 -1.43 1.41", "Ni 2.67 -0.05 -2.71", "Ni -0.05 2.67 2.72", "Ni 2.67 -0.05 2.72", "Ni -0.05 2.67 -2.72", "Ni -2.77 2.67 0.00", "Ni 2.67 -2.77 0.00", "Ni -0.05 -2.76 -2.71", "Ni -2.76 -0.05 -2.71", "Ni -0.05 -2.76 2.71", "Ni -2.76 -0.05 2.72", "Ni -2.74 -2.74 0.00", "Si 3.94 1.36 1.29", "Si 1.36 3.93 -1.29", "Si 3.94 1.37 -1.28", "Si 1.37 3.93 1.29", "Si 1.30 1.30 -4.03", "Si 1.30 1.30 4.03", "Si -1.39 4.00 -1.35", "Si -1.39 4.00 1.35", "Si 4.00 -1.39 -1.35", "Si 4.00 -1.39 1.35", "Si 1.31 -1.39 -4.04", "Si 1.31 -1.39 4.04", "Si -1.39 1.31 -4.04", "Si -1.39 1.31 4.04", "Si -1.39 -1.39 -4.04", "Si -1.39 -1.39 4.04"], "highest_saddle": ["Pd 0.00 0.00 0.00", "Si 1.35 1.39 1.48", "Si 1.25 -1.51 1.47", "Si -1.56 1.33 1.38", "Si 1.22 -1.67 -1.37", "Si 1.14 1.66 -1.45", "Si -1.55 1.35 -1.41", "Si -1.52 -1.44 1.37", "Si -1.53 -1.44 -1.38", "Ni 2.51 0.07 -1.11", "Ni -0.17 2.65 2.72", "Ni 2.53 -0.14 2.86", "Ni 2.53 -2.95 0.12", "Ni -2.91 2.61 -0.01", "Ni -0.20 -2.79 2.72", "Ni -0.18 -2.80 -2.73", "Ni -0.30 2.70 -2.83", "Ni -2.88 -0.07 2.68", "Ni -2.89 -0.07 -2.67", "Ni -2.89 -2.73 0.00", "Si 3.76 1.30 1.41", "Si 1.19 1.21 -3.97", "Si 1.25 3.93 1.31", "Si 3.83 -1.45 1.42", "Si 1.16 3.98 -1.29", "Si 1.23 -1.35 -3.98", "Si 3.89 -1.62 -1.28", "Si 1.15 1.27 4.08", "Si -1.55 3.96 1.36", "Si 3.96 1.62 -1.28", "Si -1.53 1.28 4.02", "Si -1.57 3.99 -1.37"]}, "notes_on_the_results": {"doubts": ["In r²SCAN the search met a form with two or more host atoms on other elements' sites, 2.0 eV under the path's top. It doesn't follow such forms, and a path through them could be lower."]}, "warnings_in_any_run_including_those_set_aside": {"cutoff_below_recommended": "The cutoff of 420 eV is below the recommended 500 eV.", "neb_end_point": "The first end point is at least 0.337 eV higher than another geometry on the same side of the energy maximum, so the barrier from this end point is underestimated."}, "run_times": ["a stretch of the search, which is many r²SCAN relaxations and elastic bands, in our DFT code, 4 runs (95 atoms): 2,834 to 7,276 s each on 16 vCPUs (AMD EPYC).", "r²SCAN single point, at the higher cutoff and on the finer mesh, in our DFT code, 6 runs (95 atoms): 227 to 325 s each on 16 vCPUs (AMD EPYC)."]}